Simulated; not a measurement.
{"formula": "ZnInON", "space_group": "Pmc2_1", "property": "infrared spectrum", "method": {"name": "r²SCAN, from the harmonic vibrations at Γ and the Born charges", "program": "dft", "known_error": "In our tests of r²SCAN on 200 measured infrared and Raman lines of 41 crystals, half of the frequencies were within 1.6% and nine in ten within 7%, soft ones worst, but no intensity was compared with a measurement."}, "notes": ["By symmetry, the optical modes are 4A2, seen in Raman spectra alone; and 7A1 + 3B1 + 7B2, seen in both Raman and infrared spectra.", "Only a few kinds of bond are examined in naming a mode's motion, so it may also stretch others.", "The lines are at their harmonic, transverse frequencies. Stability away from Γ wasn't calculated. Intensities are areas, averaged over directions and for a mole of the formula as it's written. A relative one has the largest as 100, and is null where symmetry forbids the line. Brackets give the direction of the field that is absorbed. Only the main shares of the kinetic energy are given.", "The remaining notes are on the crystal's structure and ground state.", "The gap of an oxide of Zn, Cd, In or tetravalent Sn in r²SCAN is often half the real one."], "caution": "Some of these results are doubtful; see the notes after them.", "values": {"infrared_active_lines": 17, "strongest_line_cm-1": null}, "structure": {"cell": {"a": 3.453, "b": 5.809, "c": 5.452}, "sites": [["Zn", "2a", 0, 0.1772, 0], ["In", "2b", 0.5, 0.332, 0.4863], ["O", "2a", 0, 0.1568, 0.619], ["N", "2b", 0.5, 0.3168, 0.0973]], "relaxed_in": "r²SCAN", "starting_structure": "a calculated one from the Open Quantum Materials Database"}, "ground_state": {"method": "r²SCAN", "program": "dft", "energy_above_hull_meV_per_atom": 51, "magnetic_order": "none"}, "notes_on_the_results": {"notes": ["In r²SCAN the least direct gap is only 0.22 eV, under our limit of 0.3 eV, below which the response to a field may not be converged. So the spectrum's numbers are only as calculated, and none but the number of lines counts as a value.", "The second strongest line, at 332 cm⁻¹, is 85% as strong as the strongest, so a small error could make them change places.", "The Born charges, as means over directions and each element's atoms, are 2.16 for Zn, 2.90 for In, −2.65 for O and −2.42 for N.", "The highest longitudinal wave lies at 591 cm⁻¹."]}, "run_times": {"this_property": ["r²SCAN DFPT Γ-point phonons, permittivity and Born charges with their ground state (8 atoms, 350 k-points, further k-points of its own for the field's response): 60 s on 16 vCPUs (AMD EPYC)."]}}